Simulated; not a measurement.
{"formula": "Pd2Al", "space_group": "Pnma", "property": "surface energy and work function", "of": {"face": "(1 0 0)", "termination": "Pd, with Pd at 0.66 Å and Al at 0.83 Å beneath it as cut"}, "method": {"name": "r²SCAN on a slab", "program": "dft", "known_error": "In our r²SCAN tests, work functions were 0.2 eV too low on average and up to 0.7 (37 faces of 16 crystals), and five elements' mean surface energies within 21% of measurement; compounds' are untested."}, "notes": ["The surface stress is rough: in our test on one face of a metal, it went from 0.8 to 1.9 N/m with the mesh and the thickness.", "The cut breaks 31.5 Pd–Pd (2.78 to 2.98 Å) and 25.2 Pd–Al (2.55 to 2.89 Å) bonds per nm², for the two new faces together.", "The slab is bare and stoichiometric. A learned potential (PET-OMat) chose its cut and starting positions, from which r²SCAN relaxed it. A reconstruction may have been missed, and no other thickness was tried."], "caution": "The crystal's structure or ground state is in some doubt; see the notes after the results.", "values": {"surface_energy_J_per_m2": 1.75, "work_function_eV": 4.29, "tensile_surface_stress_averaged_over_directions_N_per_m": 0.9, "outer_atoms_move_out_from_slab_middle_A": {"Pd": -0.16}}, "structure": {"cell": {"a": 5.422, "b": 4.067, "c": 7.801}, "sites": [["Pd", "4c", 0.0425, 0.25, 0.2114], ["Pd", "4c", 0.1647, 0.25, 0.5667], ["Al", "4c", 0.1949, 0.25, 0.895]], "relaxed_in": "r²SCAN", "starting_structure": "a calculated one from the Materials Project", "slab": {"atoms": 24, "thickness_A": 10.8, "surface_cell": {"a": 4.07, "b": 7.8, "gamma": 90.0}}}, "ground_state": {"method": "r²SCAN", "program": "dft", "energy_above_hull_meV_per_atom": 0, "magnetic_order": "none"}, "notes_on_the_results": {"notes": ["Another cut of this face gives 1.79 J/m².", "The remaining notes are on the crystal's structure and ground state.", "Learned potentials relaxed some other structures of this formula and put them higher, and DFT didn't calculate them, so one may still be lower."]}, "run_times": {"this_property": ["The learned potential PET-OMat, first guess at the structure, which DFT may not use (12 atoms): 14 s on 4 vCPUs (AMD EPYC).", "The learned potential PET-OMat, screening and relaxations of candidate slabs, 3 runs (at most 112 atoms): from 30 s (1 face) to 2.2 min (14 faces) on 16 vCPUs (AMD EPYC), summing to 3.6 min.", "r²SCAN relaxation in a fixed cell, 5 runs (cell with vacuum): from 34 s (24 atoms, 45 k-points, 4 steps) to 3.2 min (60 atoms, 20 k-points, 4 steps) on 16 vCPUs, summing to 6.7 min.", "r²SCAN single point, 8 runs: from 10 s (12 atoms, 1,260 k-points) to 85 s (60 atoms, 42 k-points, cell with vacuum) on 16 vCPUs, summing to 4.5 min.", "Together these used 4.0 vCPU-hours.", "These runs were for 5 cuts of its faces together."]}}